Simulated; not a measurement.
{"formula": "CaBeZr2N4", "space_group": "Cmcm", "property": "Bader charges", "method": {"name": "r²SCAN, with Bader's analysis of the density", "program": "our DFT code", "known_error": "In our tests on over 100 crystals, our DFT code's and VASP's mean charges of an element differed by 0.01 e in the median, and by about 0.3 e at most, in perchlorates, where our DFT code's match a calculation with all the electrons."}, "notes": ["Sites are numbered by element in the order of the structure's list, and are given only where an element's atoms differ by 0.05 e or more.", "A Bader charge is not an oxidation state: in a salt it's usually smaller, and in an alloy it also counts how the atoms share the space.", "Our own script averages the atoms' charges, and gives any maximum of the density on a bond between two like atoms of a non-metal or metalloid to those atoms."], "structure": {"cell": {"a": 3.232, "b": 10.816, "c": 10.8}, "sites": [["Ca", "4c", 0, 0.099, 0.25], ["Be", "4c", 0, 0.826, 0.25], ["Zr", "8f", 0, 0.366, 0.0554], ["N", "4a", 0, 0, 0], ["N", "4c", 0, 0.4184, 0.25], ["N", "8f", 0, 0.2589, 0.6173]], "relaxed_in": "r²SCAN", "starting_structure": "a calculated one from the Alexandria database"}, "values": {"mean_charges_e": {"Ca": 1.52, "Be": 1.7, "Zr": 2.34, "N": -1.97}, "charges_of_unlike_sites_e": {"N1": -1.84, "N2": -2.07, "N3": -1.99}, "mean_basin_volumes_Å3": {"Ca": 12.1, "Be": 1.6, "Zr": 10.5, "N": 14.9}}, "ground_state": {"method": "r²SCAN", "program": "our DFT code", "energy_above_hull_meV_per_atom": 0, "magnetic_order": "none"}, "notes_on_the_results": {"notes": ["The remaining notes are on the crystal's structure and ground state.", "At its size, the gap in r²SCAN is typically 20 to 40% too narrow, by our tests, and can be under half the real one."]}, "run_times": {"this_property": ["Our DFT code, r²SCAN single point with Bader charges (16 atoms, 192 k-points): 25 s on 4 vCPUs (Intel Xeon)."]}}